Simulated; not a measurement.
{"formula": "LaSbO4", "space_group": "P2_1/c", "property": "electric field gradients and quadrupole couplings", "method": {"name": "r²SCAN", "program": "dft", "known_error": "In our tests on 74 crystals, 83 quadrupole couplings of various elements lay typically 10% from the measured ones, and within 25% four times in five, though small ones can be far off."}, "notes": ["The gradients are for atoms at rest. Vzz is the tensor's principal value of largest size. A coupling is the size of eQVzz/h, for the isotope's tabulated quadrupole moment Q (Stone, IAEA, INDC(NDS)-0833, 2021). A site's number counts its element's sites in the structure's order.", "Spin–orbit coupling is left out, which can move the gradients at and beside Sb. In our tests it moved some heavy elements' by next to nothing, and Bi's in Bi₂Se₃ by over half.", "The remaining notes are on the crystal's structure and ground state.", "A crystal with this formula and space group has been made, but this one began from another, predicted structure, and needn't have the same arrangement of atoms.", "The gap in r²SCAN is typically 20 to 30% too narrow, by our tests."], "structure": {"cell": {"a": 7.731, "b": 5.602, "c": 7.785, "beta": 101.72}, "sites": [["La", "4e", 0.1556, 0.2299, 0.404], ["Sb", "4e", 0.3352, 0.7342, 0.2016], ["O", "4e", 0.122, 0.5266, 0.1728], ["O", "4e", 0.1701, 0.5038, 0.6363], ["O", "4e", 0.3319, 0.6567, 0.9488], ["O", "4e", 0.4444, 0.083, 0.7882]], "relaxed_in": "r²SCAN", "starting_structure": "a calculated one from the Alexandria database"}, "values": {"sites": {"La": {"Vzz_1e21_V_per_m2": 18.1, "asymmetry": 0.5, "isotope": "139La", "quadrupole_coupling_size_MHz": 89.9, "highest_NQR_line_MHz": 18.8}, "Sb": {"Vzz_1e21_V_per_m2": 7.28, "asymmetry": 0.06, "Vzz_axis": "towards a neighbouring O", "isotope": "121Sb", "quadrupole_coupling_size_MHz": 95.6, "highest_NQR_line_MHz": 28.6}, "O1": {"Vzz_1e21_V_per_m2": 7.95, "asymmetry": 0.2, "isotope": "17O", "quadrupole_coupling_size_MHz": 4.92, "highest_NQR_line_MHz": 1.46}, "O2": {"Vzz_1e21_V_per_m2": 8.23, "asymmetry": 0.12, "isotope": "17O", "quadrupole_coupling_size_MHz": 5.1, "highest_NQR_line_MHz": 1.52}, "O3": {"Vzz_1e21_V_per_m2": 11.9, "asymmetry": 0.41, "isotope": "17O", "quadrupole_coupling_size_MHz": 7.39, "highest_NQR_line_MHz": 2.15}, "O4": {"Vzz_1e21_V_per_m2": 12.1, "asymmetry": 0.57, "isotope": "17O", "quadrupole_coupling_size_MHz": 7.46, "highest_NQR_line_MHz": 2.12}}}, "ground_state": {"method": "r²SCAN", "program": "dft", "energy_above_hull_meV_per_atom": 0, "magnetic_order": "none"}, "notes_on_the_results": {"notes": ["Among the atoms of Sb, Vzz lies along 2 different directions.", "By Löwdin's projections, Sb's p orbital along the axis of Vzz holds 0.58 electrons, and the two across it 0.59 each on average. These counts move charge from anions to cations, so they compare only between sites with like neighbours, and to about 0.03 electron. In our tests an imbalance of under 0.2 electron followed the gradient poorly."]}, "run_times": {"this_property": ["r²SCAN single point with electric field gradients (24 atoms, 120 k-points): 13 s on 16 vCPUs (AMD EPYC).", "r²SCAN single point (24 atoms, 120 k-points): 16 s on 16 vCPUs (AMD EPYC).", "Together these used 7.7 vCPU-minutes."]}}